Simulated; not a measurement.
{"formula": "Ca2Ni4RhAs3", "space_group": "P-4m2", "property": "plasma frequency and Fermi velocity", "method": {"name": "r²SCAN", "program": "The DFT code and BoltzTraP2 26.3.1", "known_error": "In our tests on 28 metals, its plasma frequencies missed the measured ones by 13% in the median and were mostly too high, most of all in the magnets Fe and FeSn, at 1.7 and 2.6 times the measured."}, "notes": ["BoltzTraP2 interpolated the bands from 459 irreducible k-points. The sums over the Fermi surface are at 300 K, without spin–orbit coupling. The plasma frequency is Drude's, unscreened. All electrons are taken to have one mean free path λ, which isn't calculated. Correlations that make electrons heavier are left out.", "These are the figures of the magnetic order that is given, and can change much with that order."], "caution": "The crystal's structure or ground state is in some doubt; see the notes after the results.", "values": {"plasma_frequency_eV": 3.22, "rms_fermi_velocity_1e5_m_per_s": 2.94, "resistivity_times_mean_free_path_1e-16_ohm_m2": 15.4, "lowest_plasma_frequency_eV": 1.24, "highest_plasma_frequency_eV": 3.85, "resistivity_times_mean_free_path_along_best_axis_1e-16_ohm_m2": 11.0, "resistivity_times_mean_free_path_along_worst_axis_1e-16_ohm_m2": 80.9}, "structure": {"cell": {"a": 4.032, "c": 9.796}, "sites": [["Ca", "2g", 0, 0.5, 0.2484], ["Ni", "1a", 0, 0, 0], ["Ni", "1b", 0.5, 0.5, 0], ["Ni", "2g", 0, 0.5, 0.634], ["Rh", "1c", 0.5, 0.5, 0.5], ["As", "1d", 0, 0, 0.5], ["As", "2g", 0, 0.5, 0.8707]], "relaxed_in": "r²SCAN", "starting_structure": "a calculated one from the Alexandria database"}, "ground_state": {"method": "r²SCAN", "program": "dft", "energy_above_hull_meV_per_atom": 88, "magnetic_order": "antiferromagnetic", "kind_of_order_is_decided_in_this_method": false}, "notes_on_the_results": {"notes": ["The plasma frequency is 3.85 eV in the ab plane and 1.24 along c, with a root mean square of 3.22. On their own k-mesh, these sums have 0.73 states per eV and atom at the Fermi level.", "The resistivity times λ is 11.0 × 10⁻¹⁶ Ω m² in the ab plane and 80.9 along c, with a harmonic mean of 15.4.", "The remaining notes are on the crystal's structure and ground state.", "The magnetic order is undecided, since the lowest states are too close to rank with confidence. DFT often gives a metal weak moments that the real one lacks, so this one's may not be real.", "The ground state leaves out spin–orbit coupling, which is strong on Rh, and can change or remove the moments, and with them the order and any gap."]}, "run_times": {"this_property": ["r²SCAN single point with band energies, 8 runs (20 atoms, 288 k-points, spin-polarised): from 47 s (bands at 40 k-points) to 4.0 min (bands at 320 k-points) on 16 vCPUs, summing to 23 min.", "BoltzTraP2, band interpolation and Boltzmann transport, 4 runs (20 atoms, 30 bands): from 4 s (40 irreducible k-points) to 9 s (459 irreducible k-points) on 4 vCPUs (AMD EPYC), summing to 24 s.", "Together these used 6.2 vCPU-hours."]}}